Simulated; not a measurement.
{"step": "Ir(MeCp)(cod)* → Ir(cyclo[CCH2CH2CHCHCH2CH2CH])(MeCp)* + H*", "covered_by": "NH*, 14 in the cell, or 7.7 a nm²", "abbreviations": {"MeCp": "methylcyclopentadienyl, C6H7", "cod": "1,5-cyclooctadiene, C8H12"}, "face": "Ir(211)", "about": "Part of a network of reactions for the thermal atomic layer deposition of Ir on itself. The slab was cut from the crystal at rev-vdW-DF2's lattice (a = 3.859 Å), and is 8.5 Å thick, with its lowest 50% of atoms held. It has (111) terraces three atoms wide, between (100) steps. In rev-vdW-DF2's tests of this slab with Cl, CO and an adatom, a finer k-mesh than the energies' moved an energy of adsorption by up to 0.008 eV (0.4%), a wider cell (where the site was the same) by 0.009 eV (0.5%), and more held layers by 0.02 eV (1.2%), where the percentages are of those energies' mean size.", "method": "Plane-wave PAW DFT in our DFT code. rev-vdW-DF2 made the structures and vibrations, from starts that learned potentials proposed, and r²SCAN+rVV10, optB88-vdW and RPBE are single points on those structures. optB88-vdW is close kin to rev-vdW-DF2, so their agreement shows little. RPBE has no dispersion, so it binds large fragments too weakly, to the slab and to each other. A star marks what is adsorbed. Energies are electronic, with no zero-point energy unless they say so. PET-MAD ran with D3 dispersion. The slab is Ir120, with its lowest 60 atoms held, in a cell of 1.82 nm² by 27.5 Å, with a dipole correction. Its k-mesh is 2×2 shifted for structures and 2×2 shifted for energies, which are extrapolated from a Gaussian smearing of 0.2 eV. Each energy had a search for lower electronic states. rev-vdW-DF2's also tested for a magnet, and the other methods have spin only where it found one. In a bond or a structure the slab's atoms are marked (s) and the layer's (l), and z is from the slab's highest atom under the layer alone. Atoms count as bonded within 1.22 times the sum of their covalent radii plus 0.1 Å, and hollows of different stacking aren't told apart. Wavenumbers are with the slab held still, so by the reduced mass the stretch of a bond to one of its atoms is too low, by up to about half where that atom is much the lighter. The layer is held still too, so the stretch of a heavy atom's bond to one of its light atoms can be several times too low. The layer's copies are spectators, and whatever the equation names is added to them. Every structure has that same count, which stay whole on the slab but are arranged anew, and its energy is taken against the layer alone, as its own search arranged it, which needn't be the lowest way. What is added can squeeze the spectators into the rest of a small cell, which can cost more than on a wide face at this coverage. Only a metal atom that is added, bare or in a complex, may bond to spectators, and not if one of its ligands is their like. Any other bond to one counts as another species, and so as another step. Whether such a layer would form, or last at a process's temperature, isn't tested here. Each reactant and product is at its lowest found, in a cell of its own with the whole layer. But Ir(MeCp)(cod)* was sought by landing the free molecule, so a lower form may lie behind a barrier. A path may pass through such a form, and the values still count from the given one.", "the_layer_alone_in_rev-vdW-DF2": {"copies_by_their_bonds": {"N to 2 Ir": 7, "N to 3 Ir": 7}}, "search": "The learned potential PET-MAD began 18 scans and 40 guesses with the bonds half made, tried tops in 112 further arrangements of the spectators, and refined the lowest. DFT tried 2 of its lowest paths, and a lower one may exist. Moves between sites, of the spectators too, are taken to be faster than the step.", "known_errors": ["Against 15 barriers of small molecules on Ru, Rh, Ir and NiAl, derived from measurements (three are those of functionals that match molecular beams, one of them RPBE), the mean absolute error was 0.41 eV (46% of the mean size) in rev-vdW-DF2, 0.50 (55%) in r²SCAN+rVV10, 0.35 (39%) in optB88-vdW and 0.16 (18%) in RPBE. On average rev-vdW-DF2 put the 7 from the gas 0.56 eV (77%) too low, the 5 splittings on the surface 0.29 eV (31%) too low and the 3 recombinations 0.28 eV (22%) too high. In rev-vdW-DF2, 29 differences between them of over 0.2 eV (0.87 on average) were 58% off, and 86% had the right sign. So rev-vdW-DF2 missed our pass mark (0.2 eV and 25%, with differences under 50% off and 85% right in sign). RPBE met it. Trends between faces are barely tested. No measured case had a halogen, a precursor or a large ligand, or was on Mo or a silicide.", "In all 26 whole reactions that were checked against tabulated enthalpies (of metal halides, carbonyls and RuO₄), all four methods put the way from the gaseous precursor to the film too far uphill, by a mean 1.6 to 1.9 eV a molecule (47% to 57% of the mean size). Their spread doesn't show this error, and how it's shared among the steps is unknown.", "That check is of clean faces. Among spectators only two values were checked, water's binding among O on Ru and CO's barrier to burning among O on Rh (with 0.44 of a layer, against the measured 0.5), and the mean absolute error was 0.18 eV (20% of the mean size) in rev-vdW-DF2, 0.33 (37%) in r²SCAN+rVV10, 0.18 (21%) in optB88-vdW and 0.27 (30%) in RPBE. These are too few for a pass.", "A lower arrangement may exist. A fragment that is no step's reactant has seldom had such a start.", "Of 161 random states and tops on covered faces, a search twice as long from another seed found one lower by over 0.1 eV for 29 (18%), by 1.12 eV at most, and only a higher one for 25. It found one for 1 of the 2 that had none.", "In 14 random cases with no spin in the narrower cells, VASP's r²SCAN+rVV10 gave the saddles' heights over their two ends within 0.008 eV of this program's on average (1.0% of their mean size), and 0.04 eV at worst."], "outcome": "The top is a saddle that was converged on DFT's forces, with a negative curvature along its mode. DFT relaxations from its two sides gave the structures before and after it. Those could stop at 0.05 eV/Å, so either may be a shelf and no true minimum. It's the highest point of a path of several stages, not all of which DFT followed.", "top_above_the_reactants_eV": {"covered": {"rev-vdW-DF2": 0.88, "r²SCAN+rVV10": 0.37, "optB88-vdW": 1.36, "RPBE": 3.78, "range": "3.41 eV, 213% of their mean size (0.99 eV without RPBE)"}, "clean": {"rev-vdW-DF2": 0.33, "r²SCAN+rVV10": 0.28, "optB88-vdW": 0.44, "RPBE": 0.38}}, "top_above_the_free_molecule_eV": {"covered": {"rev-vdW-DF2": -0.13, "r²SCAN+rVV10": -0.89, "optB88-vdW": 0.1, "RPBE": 4.26, "range": "5.15 eV, 383% of their mean size (0.99 eV without RPBE)", "signs": "differ"}, "clean": {"rev-vdW-DF2": -4.04, "r²SCAN+rVV10": -4.79, "optB88-vdW": -3.81, "RPBE": -0.75}}, "rise_of_the_top_from_the_clean_face_eV": {"rev-vdW-DF2": 3.91, "r²SCAN+rVV10": 3.9, "optB88-vdW": 3.9, "RPBE": 5.01, "range": "1.11 eV, 27% of their mean size (0.01 eV without RPBE)", "signs": "agree"}, "rates": {"about": "By transition-state theory, at kT/h over the highest in free energy of the top and the two sides, with no tunnelling, diffusion or count of equivalent paths. Where two fragments meet, a constant is per site, and is to be multiplied by both coverages. The adsorbate's atoms vibrate harmonically on a rigid slab, with imaginary modes and those under 50 cm⁻¹ raised to that, which understates the entropy of what is loosely bound. They leave out the layer's own vibrations and the entropy of its arrangements. The products apart have no energy here, so no rise to them is counted.", "°C": [200, 300, 400], "forward": {"rev-vdW-DF2_zero_point_change_to_the_top_eV": -0.14, "rev-vdW-DF2_prefactor_over_the_top_at_300_°C_per_s": "1.4e+09", "log10_rate_constant_per_s": {"rev-vdW-DF2": [1.4, 2.7, 3.6], "r²SCAN+rVV10": [6.8, 7.1, 7.4], "optB88-vdW": [-3.7, -1.5, 0.0], "RPBE": [-29.5, -22.8, -18.1], "range": [36.3, 29.9, 25.5], "range_without_RPBE": [10.5, 8.6, 7.4]}}, "from_the_gas": {"about": "Of an ideal gas that is trapped at every collision, and then either leaves or takes this step, on 15 sites a nm². It assumes a free way to where the path begins, which may be a ready hole in the layer, so the real chance may be orders of magnitude lower.", "collisions_per_site_and_s_at_10_Pa": [4100.0, 3800.0, 3500.0], "log10_chance_per_collision_if_the_way_in_is_free": {"rev-vdW-DF2": [-6.4, -6.8, -7.0], "r²SCAN+rVV10": [0.0, -0.3, -1.3], "optB88-vdW": [-8.8, -8.8, -8.7], "RPBE": [-53.2, -45.4, -39.9], "range": [53.2, 45.1, 38.6], "range_without_RPBE": [8.8, 8.5, 7.4]}}}, "in_rev-vdW-DF2": {"apart": {"Ir(MeCp)(cod)*": "it lies clear of the slab"}, "along_the_path": {"before": {"eV_against_the_top_on_the_structures_mesh": -0.09, "parting_C17–H18_Å": 1.1, "bonded": "Ir to 3 Ir; C to 1 Ir (×5)"}, "top": {"eV_against_the_top_on_the_structures_mesh": 0.0, "parting_C17–H18_Å": 1.42, "bonded": "Ir to 4 Ir; C to 1 Ir (×6); H to 1 Ir"}, "after": {"eV_against_the_top_on_the_structures_mesh": -0.52, "parting_C17–H18_Å": 2.32, "bonded": "Ir to 4 Ir; C to 1 Ir (×6); H to 2 Ir"}}, "at_the_top": {"bonds_to_the_slab_Å": {"Ir1–Ir(s)": [2.62, 2.73, 2.81, 2.86], "C6–Ir(s)": [2.16], "C9–Ir(s)": [2.12], "C11–Ir(s)": [2.13], "C13–Ir(s)": [2.17], "C17–Ir(s)": [2.12], "H18–Ir(s)": [1.69], "C25–Ir(s)": [2.16]}, "own_bonds_Å": {"C2–C6": 1.51, "Ir1–C7": 2.23, "C6–C7": 1.54, "C7–C9": 1.52, "C9–C11": 1.51, "C6–C13": 1.45, "C11–C13": 1.48, "Ir1–C15": 2.12, "Ir1–C17": 2.17, "C15–C17": 1.46, "C17–C19": 1.53, "C19–C22": 1.54, "C22–C25": 1.52, "Ir1–C27": 2.15, "C25–C27": 1.5, "C27–C29": 1.56, "C15–C32": 1.52, "C29–C32": 1.55}, "bader_charge_e": -0.4, "bader_charges_e": {"Ir1": 0.39, "C2": 0.04, "C6": -0.06, "C7": -0.1, "C9": -0.09, "C11": -0.09, "C13": -0.11, "C15": -0.09, "C17": -0.2, "C19": 0.05, "C22": 0.04, "C25": -0.1, "C27": -0.07, "C29": 0.03, "C32": 0.04}, "work_function_eV": {"the_layer_alone": 3.64, "with_it": 3.58}, "wavenumbers_cm-1": "612i 80 106 124 131 152 164 188 197 227 239 264 279 284 299 330 362 377 400 414 446 460 468 492 523 551 576 590 639 648 677 701 704 736 781 806 816 821 844 867 888 903 913 916 944 947 949 975 977 982 999 1001 1011 1017 1041 1071 1074 1106 1133 1138 1163 1165 1172 1189 1201 1210 1219 1231 1251 1261 1287 1296 1307 1316 1323 1332 1354 1426 1428 1429 1440 1448 1475 1816 2879 2896 2902 2918 2924 2930 2940 2943 2945 2964 2974 2986 2990 2993 3000 3000 3012 3022", "to_the_nearest_spectators_Å": ["H21–H(l) 1.88", "H3–H(l) 2.51", "H23–N(l) 2.71"], "structure_Å": "Ir1 0.00 0.00 0.99; C2 3.50 1.01 3.01; H3 2.86 1.89 2.90; H4 3.32 0.60 4.02; H5 4.54 1.37 2.97; C6 3.28 -0.08 1.99; C7 1.91 -0.78 1.85; H8 1.63 -0.99 2.89; C9 2.28 -2.10 1.18; H10 1.55 -2.90 1.30; C11 3.69 -2.44 1.61; H12 3.82 -3.27 2.32; C13 4.29 -1.13 1.96; H14 5.21 -1.06 2.56; C15 -0.26 1.35 2.60; H16 0.19 2.35 2.47; C17 -1.57 1.10 2.01; H18 -1.92 2.33 1.40; C19 -2.68 0.60 2.94; H20 -2.35 0.73 3.98; H21 -3.52 1.30 2.84; C22 -3.13 -0.86 2.73; H23 -4.07 -0.91 2.14; H24 -3.38 -1.28 3.72; C25 -2.06 -1.71 2.07; H26 -2.30 -2.78 2.20; C27 -0.66 -1.39 2.50; H28 -0.03 -2.28 2.34; C29 -0.41 -0.81 3.93; H30 0.38 -1.40 4.41; H31 -1.30 -0.97 4.54; C32 0.01 0.69 3.95; H33 -0.51 1.23 4.77; H34 1.08 0.78 4.16; Ir(s) 0.17 -0.91 -1.58; Ir(s) 1.98 0.85 -0.81; Ir(s) -2.31 1.40 0.04; Ir(s) -1.91 -1.45 -0.07; Ir(s) 4.36 -0.01 0.12; Ir(s) 2.59 -1.79 -0.90; Ir(s) 4.96 -2.75 -0.08; H(l) -4.74 0.95 1.45; H(l) 3.97 4.00 2.10; N(l) -5.35 -2.04 0.04"}}, "notes": ["Ir(MeCp)(cod)* is bound differently on the clean face (Ir to 4 Ir; C to 1 Ir (×6)), so the two faces' values are of unlike states.", "In RPBE the reactant lies above the free molecule at this structure, so barriers and rates from that state mean little there."], "doubts": ["The barrier to getting through the layer from the gas has no estimate here, and may be what limits this step."], "notes_on_the_results": {"doubts": ["Ir(MeCp)(cod)* on the clean face has a ring that lies on the slab, and holds its Ir by only one carbon, so it's well on the way to splitting."]}, "run_times": ["a search for a fragment's layers with the learned potential PET-MAD (200 atoms): 4,865 s on 16 vCPUs (AMD EPYC).", "anneals by molecular dynamics, and relaxations with a learned potential, and not DFT (148 atoms): 34 s on one shared H100.", "relaxations with a learned potential, and not DFT (148 atoms): 1 s on one shared H100.", "rev-vdW-DF2 relaxation of a slab in our DFT code, 4 runs (148 atoms): 391 to 1,111 s each on 16 vCPUs (AMD EPYC, Intel Xeon).", "rev-vdW-DF2 single point on a slab in our DFT code, with a search for lower electronic states, 4 runs (148 to 182 atoms): 205 to 693 s each on 16 vCPUs (AMD EPYC, Intel Xeon).", "a search for a fragment's poses with the learned potential PET-MAD (154 atoms): 2,899 s on 16 vCPUs (Intel Xeon).", "a search for a step's saddles with the learned potential PET-MAD, 2 runs (154 to 182 atoms): 1,664 to 4,129 s each on 16 vCPUs (AMD EPYC).", "a search for a fragment's poses among spectators with the learned potential PET-MAD (182 atoms): 4,275 s on 16 vCPUs (Intel Xeon).", "rev-vdW-DF2 search for a saddle and its ends in our DFT code, with the learned potential PET-MAD choosing the steps (182 atoms): 2,001 s on 16 vCPUs (AMD EPYC).", "r²SCAN+rVV10 single point on a slab in our DFT code, with a search for lower electronic states, 2 runs (148 to 182 atoms): 312 to 357 s each on 16 vCPUs (AMD EPYC).", "optB88-vdW single point on a slab in our DFT code, with a search for lower electronic states, 2 runs (148 to 182 atoms): 103 to 158 s each on 16 vCPUs (AMD EPYC, Intel Xeon).", "RPBE single point on a slab in our DFT code, with a search for lower electronic states, 2 runs (148 to 182 atoms): 74 to 86 s each on 16 vCPUs (AMD EPYC).", "rev-vdW-DF2 force constants of an adsorbate by finite differences in our DFT code, 6 runs (182 atoms): 1,585 to 6,599 s each on 16 vCPUs (AMD EPYC, Intel Xeon)."]}